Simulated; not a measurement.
{"formula": "SrPtTe", "space_group": "P6_3/mmc", "property": "band gap", "method": {"name": "HSE06, without phonons or spin–orbit coupling, but for the values that name the coupling", "program": "dft", "known_error": "In our tests HSE06 closed several narrow gaps, of up to 0.3 eV, and an optical one of 0.75 eV. A zero can also be false where the real crystal has a lower symmetry."}, "notes": ["The calculation keeps the crystal's symmetry, so it could miss a gap that needs orbitals or charges to order, or atoms to pair."], "structure": {"cell": {"a": 4.586, "c": 8.585}, "sites": [["Sr", "2a", 0, 0, 0], ["Pt", "2c", "1/3", "2/3", 0.25], ["Te", "2d", "1/3", "2/3", 0.75]], "relaxed_in": "r²SCAN+rVV10", "starting_structure": "a calculated one from the Alexandria database"}, "values": {"band_gap_eV": 0.0, "band_gap_with_spin_orbit_eV": 0.0}, "ground_state": {"method": "r²SCAN+rVV10", "program": "dft", "energy_above_hull_meV_per_atom": 140, "band_gap_eV": 0.0, "band_gap_with_spin_orbit_eV": 0.0, "magnetic_order": "none"}, "notes_on_the_results": {"notes": ["The valence and conduction bands overlap, by at least 0.12 eV.", "When HSE06 is made self-consistent with spin–orbit coupling, any gap is still under 0.05 eV."]}, "run_times": {"this_property": ["HSE06 single point with band energies (6 atoms, 144 k-points, bands at 4 k-points): 45 s on 16 vCPUs (AMD EPYC).", "HSE06 single point (6 atoms, 144 k-points): 10 s on 16 vCPUs (AMD EPYC).", "HSE06+SOC single point with band energies (6 atoms, 144 k-points, bands at 1 k-point): 85 s on 16 vCPUs (AMD EPYC).", "Together these used 37 vCPU-minutes."]}}